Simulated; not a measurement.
{"title": "A matched pair for the selective deposition of Mo: Mo(cht)(CO)₃, with EtOH as the inhibitor, on W(110) and on Si₃N₄", "precursor": "Mo(cht)(CO)₃ [tricarbonyl(cycloheptatriene)molybdenum]", "inhibitor": "EtOH [ethanol]", "co-reactant": "H₂ [hydrogen]", "series": ["Selective deposition: each precursor, after EtOH [ethanol], on two surfaces. The first is bare W(110), and the second is amorphous Si₃N₄ with 4.3 NH₂ and 4.3 NH per nm²", "Selective deposition: Mo(cht)(CO)₃ [tricarbonyl(cycloheptatriene)molybdenum], after each inhibitor, on two surfaces. The first is bare W(110), and the second is amorphous Si₃N₄ with 4.3 NH₂ and 4.3 NH per nm²"], "method": "Plane-wave PAW DFT, on periodic slabs. Learned potentials quenched any glass and proposed the poses and paths, and r²SCAN+rVV10 refined the lowest, so it gives the structures, bond lengths and charges. The other functionals' energies are single points on those structures, with hybrids only where the slab has a gap. A lower pose or path may exist, and only a few sorts of first reaction were searched. On a layer those were up to three sorts at what is left of the surface, and one attack on the inhibitor.", "known_errors": "Such calculations failed our test of whether they predict a measured selectivity. A kinetic rule, which we fixed beforehand, turned their energies into a call of growth on one surface, on the other, or with no selectivity. It was right for 22 of 50 published cases (44%), where always saying “no selectivity” is right for 25. Of the 25 selective cases it got 6 and had 3 backwards, and it called 9 of the other 25 selective. Where all the functionals agreed it was right for 19 of 38. On 24 further cases it got 11, as does that same guess. This tests the slabs, the energies and that rule together, and says nothing of any one energy's accuracy. The simpler comparisons of rates that are given here weren't tested themselves, and neither they nor the methods' agreement should be read as a forecast of whether or where a film grows. Each surface is one small, ideal patch, which is taken to stay as it is. A rate is that of the most reactive site that was found, however scarce, so a face with few such sites can seem as reactive as one with many. Steps, grain boundaries, dirt, later reactions, the precursor's decomposition in the gas and the growth of nuclei are left out, so a ratio of first steps' rates isn't a film's selectivity. This method's transition states missed our check against measurements: r²SCAN+rVV10 put 18 of 19, mostly of small molecules on silicon and metals, lower against the gas than experiments do, and was off by 0.38 eV on average (76% of their mean size, or 3.7 decades in a rate at 250 °C), and rev-vdW-DF2 by 0.30 eV (59%). A second check judged r²SCAN+rVV10's mean errors by pass marks that we fixed beforehand. Its measurements are mostly of small molecules, and its desorptions mostly of weakly bound ones, near 200 K. The 55 free-energy barriers to desorption from metals were 22% off, mostly too high, which passes, but is no better than guessing one value for all (rev-vdW-DF2 was 30% off, mostly too low, and misses). Without Au and Ag r²SCAN+rVV10's error is 32%, which would miss. The 31 on bare oxides and graphite were 18% off, which passes (rev-vdW-DF2 was 29% off, and misses). The 20 prefactors of desorption were 1.5 decades off, mostly too high, which only just passes, but is no better than guessing one value for all. The 16 free-energy barriers to a first reaction on metals were 26% off, mostly too low, which misses (rev-vdW-DF2 was 26% off, mostly too low, and misses). The 14 free-energy barriers to a layer's decomposition on metals were 51% off, mostly too high, which misses, and is no better than guessing one value for all (rev-vdW-DF2 was 50% off, and misses). The worst was four times too high, in a perfect layer that left its fragments no free site, and 3 more layers gave no value. The 10 chances that a precursor reacts at a collision were 4.2 decades off, too high in 8, which misses, and is no better than guessing one value for all (rev-vdW-DF2 was 4.0 decades off, too high in 8, and misses). About half of those references are our estimates from the dose that saturates a face, whereas the calculation is for its best site. The 12 chances that H₂ or CH₄ reacts at a collision with a metal were 1.6 decades off, too high in 12, which passes (rev-vdW-DF2 was 1.0 decades off, too high in 10, and passes). The 43 full layers' densities were 27% off, which misses. On metals the outcome was right for 42 of 43 molecules that react on heating, and 18 of 27 that leave whole, which misses. Another 5 of its slowest cases hadn't ended. No rate was checked for a precursor of Mo, Ru or Hf, on a native oxide, or for any precursor on a layer. The Si₃N₄ slab isn't in its lowest form. The values here count from the slab as it was prepared, unless they say otherwise.", "definitions": "Energies are electronic ones, in eV, with no zero-point term. A binding energy, a top and a reaction energy count from the surface and the molecule apart, and are negative where they lie lower. A reaction's top is its highest saddle, or what stands in for one, and its products may lie higher still. Its barrier is that top above the whole molecule's bound state, as it's given. No barrier was searched between that state and the gas or a path's start, so the desorption barrier is taken as the binding's size. A reaction's values are those of the site where its path was followed, and its product may lie lower at another. A table of the fastest reaction's rates takes each method's own fastest at each temperature. But on a layer each reaction's way in from the gas was followed too, and gives the top where it's the harder step. A layer's loss counts from the intact layer, with any co-reactant apart. It's that of one of the better-held molecules, so a weaker one may go sooner, and the last ones later. A method that has no value for it is given r²SCAN+rVV10's in the fates. Those and the uptakes are a freshly dosed layer's, before any co-reactant. A star marks what is bound to the surface, and ·H a molecule or ligand that has taken up a hydrogen.", "rates": {"about": "Rates are by transition-state theory, from each named method's energies on r²SCAN+rVV10's structures, with a value for each temperature. The spread is the range of the methods' logarithms. rev-vdW-DF2 and optB88-vdW are close kin, so their agreement shows little. Gases are ideal, with their translation, rigid rotation, symmetry number and spin. Calculated vibrations are r²SCAN+rVV10's harmonic ones, of the whole molecule and of the surface's light atoms that it engages. A small imaginary one counts as real, and any under 50 cm⁻¹ is raised to that. Estimated vibrations come from a rule of ours, which turns a gas's rigid motions into soft vibrations and is fitted to calculated ones, so their prefactors are only typical ones. On 919 calculated states, most of them outside that fit, it misses the free energy's thermal part by 12% on average (about 13-fold in a rate at 280 °C), and by far more with bulky ligands, so it's shifted to match a like calculated state where there is one. For a bulky precursor that is bonded or reacting on an insulator's layer, that shift instead comes from fits of ours to how tightly its structure is held, made on about 4,000 calculated states. With each face left out in turn, they miss those states' thermal part by 5% on average (about threefold in a rate at 250 °C). They're less sure in the most crowded states, and at a top that is no saddle. On a conductor's layer the same fits are used, and are less sure, since they were made on insulators. They're corrected there by half of their mean miss on the clean face, for that precursor or else for others. Every site is taken to cover 0.2 nm², to match the calculated one, to ignore its neighbours and to trap each molecule that strikes it while it's empty. Desorption follows from that by detailed balance. “At once” marks a constant over kT/h, about 10¹³ s⁻¹, where this theory fails and no spread is given. A reaction's rate is how fast an unreacted site is converted for good, if that were its only reaction. A product can fall back until its by-product leaves, or until a further step uses it up, which is assumed to take a second. Only the time that a site spends unreacted is counted, so a rate can exceed that step's. A layer's group that leaves as a molecule counts as lost only once it's in the gas. An H atom that splits off an arriving molecule on a metal is assumed not to return. The rate includes the wait for a molecule, so it can't exceed the collisions, and methods that all reach that limit may still differ on the barrier. Tunnelling, other conformers and a weakly bound molecule's free gliding are left out, so the spread isn't the whole error. These are single steps on an ideal face, and not rates of growth.", "celsius": [150, 250, 350], "pressures_Pa": {"precursor": 10, "inhibitor": 100, "co-reactant": 100}}, "surfaces": {"W(110)": {"is": "bare W(110)", "work_function_eV": {"r²SCAN+rVV10": 4.99}}, "Si₃N₄": {"is": "amorphous Si₃N₄ with 4.3 NH₂ and 4.3 NH per nm²", "note": "This is one patch of 1.2 nm² of one glass, whose sites differ from each other and from other patches'. Its top has tetrahedra that share an edge, which may be unusually reactive.", "slab's_band_edges_from_the_vacuum_eV": {"r²SCAN+rVV10": {"highest_filled": -4.53, "lowest_empty": -0.76}, "HSE06-D3(BJ)": {"highest_filled": -5.15, "lowest_empty": -0.75}}}}, "precursor_on_the_clean_surfaces": {"W(110)": {"cell": "1.13 nm², 64 atoms before the gas, 3×3 k-points and 540 eV", "doubts": ["Some of these results are doubtful; see the notes after them."], "whole_molecule": {"held_by": "4 bonds between its Mo and the face's W, 9 bonds between its C and the face's W and 3 bonds between its O and the face's W", "shortest_distances_Å": {"its Mo to the face's W": 2.71, "its C to the face's W": 2.13, "its O to the face's W": 2.07}, "its_most_stretched_bond": "Mo–C, by 55%", "bader_charge_of_the_bound_molecule_e": -2.95, "binding_energy_eV": {"r²SCAN+rVV10": -6.57, "rev-vdW-DF2": -5.75, "optB88-vdW": -5.32, "spread": "1.25 eV (19%)"}, "vibrations": "calculated", "desorption": {"log10_prefactor_per_second_at_250_C": 21.5, "log10_rate_constant_per_second": {"r²SCAN+rVV10": [-58.3, -43.1, -32.7], "rev-vdW-DF2": [-48.5, -35.1, -26.1], "optB88-vdW": [-43.4, -31.0, -22.6], "spread": [14.9, 12.1, 10.1]}}}, "fastest_reaction_by_r²SCAN+rVV10_at_250_C": {"equation": "Mo(cht)(CO)₃ → C₁₀H₇MoO₃* + H*, by C–H scission", "doubts": ["Some of these results are doubtful; see the notes after them."], "sort": "scission of one of its C–H bonds", "lengths_at_its_top_Å": {"C–H, parting": 1.54}, "bader_charge_of_the_gas's_atoms_at_its_end_e": -4.06, "barrier_eV": {"r²SCAN+rVV10": 0.46, "rev-vdW-DF2": 0.5, "optB88-vdW": 0.61, "spread": "0.15 eV (33%)"}, "top_eV": {"r²SCAN+rVV10": -6.11, "rev-vdW-DF2": -5.25, "optB88-vdW": -4.71, "spread": "1.40 eV (23%)"}, "reaction_energy_eV": {"r²SCAN+rVV10": -7.28, "rev-vdW-DF2": -6.3, "optB88-vdW": -5.76, "spread": "1.52 eV (21%)"}, "vibrations": "calculated", "log10_prefactor_per_second_at_250_C": 12.9, "notes_on_the_results": {"doubts": ["Its reaction energy is that of a lower form of the product, to which no way was calculated."]}}, "log10_rate_of_the_fastest_reaction_per_site_per_second": {"r²SCAN+rVV10": [4.2, 4.1, 4.1], "rev-vdW-DF2": [4.2, 4.1, 4.1], "optB88-vdW": [4.2, 4.1, 4.1], "spread": [0.0, 0.0, 0.0]}, "other_reactions": [{"equation": "Mo(cht)(CO)₃ → Mo(cht)(CO)₂* + CO*", "doubts": ["Some of these results are doubtful; see the notes after them."], "r²SCAN+rVV10": {"reaction_energy_eV": -6.89}, "notes_on_the_results": {"doubts": ["At 250 °C its product mostly falls back.", "Its reaction energy is that of a lower form of the product, to which no way was calculated."]}}], "notes_on_the_results": {"doubts": ["The bound molecule has a bond far longer than in the gas (Mo–C, by 55%), so it's only loosely called whole. Its binding, and the barriers that count from it, are those of a molecule that has already opened or partly come apart."]}}}, "inhibitor_on_the_clean_surfaces": {"W(110)": {"cell": "1.13 nm², 64 atoms before the gas, 3×3 k-points and 540 eV", "whole_molecule": {"held_by": "1 bond between its O and the face's W", "shortest_distances_Å": {"its O to the face's W": 2.19}, "bader_charge_of_the_bound_molecule_e": 0.0, "binding_energy_eV": {"r²SCAN+rVV10": -1.14, "rev-vdW-DF2": -0.96, "optB88-vdW": -1.0, "spread": "0.18 eV (16%)"}, "vibrations": "calculated", "desorption": {"log10_prefactor_per_second_at_250_C": 16.3, "log10_rate_constant_per_second": {"r²SCAN+rVV10": [4.0, 6.3, 7.9], "rev-vdW-DF2": [6.1, 8.0, 9.4], "optB88-vdW": [5.6, 7.7, 9.1], "spread": [2.1, 1.7, 1.5]}}}, "fastest_reaction_by_r²SCAN+rVV10_at_250_C": {"equation": "EtOH → OEt* + H*, by O–H scission", "sort": "scission of its O–H bond", "lengths_at_its_top_Å": {"O–H, parting": 1.18}, "bader_charge_of_the_gas's_atoms_at_its_end_e": -1.14, "barrier_eV": {"r²SCAN+rVV10": 0.31, "rev-vdW-DF2": 0.32, "optB88-vdW": 0.37, "spread": "0.06 eV (19%)"}, "top_eV": {"r²SCAN+rVV10": -0.83, "rev-vdW-DF2": -0.65, "optB88-vdW": -0.63, "spread": "0.20 eV (24%)"}, "vibrations": "calculated", "log10_prefactor_per_second_at_250_C": 12.6}, "log10_rate_of_the_fastest_reaction_per_site_per_second": {"r²SCAN+rVV10": [5.6, 5.5, 5.5], "rev-vdW-DF2": [5.6, 5.5, 5.5], "optB88-vdW": [5.6, 5.5, 5.5], "spread": [0.0, 0.0, 0.0]}, "other_reactions": [{"equation": "EtOH → C₂H₅O* + H*, by C–H scission", "doubts": ["Some of these results are doubtful; see the notes after them."], "notes_on_the_results": {"doubts": ["Its reaction energy is that of a lower form of the product, to which no way was calculated."]}}]}, "Si₃N₄": {"cell": "1.16 nm², 105 atoms before the gas, 1×1 k-points and 540 eV", "whole_molecule": {"held_by": "1 hydrogen bond between its H and the face's N and 2 hydrogen bonds between its O and the face's H", "shortest_distances_Å": {"its H to the face's N": 1.91, "its O to the face's H": 2.01}, "bader_charge_of_the_bound_molecule_e": -0.04, "binding_energy_eV": {"r²SCAN+rVV10": -0.88, "rev-vdW-DF2": -0.81, "optB88-vdW": -0.9, "HSE06-D3(BJ)": -0.88, "ωB97M-V": -0.84, "spread": "0.09 eV (10%)"}, "vibrations": "calculated", "desorption": {"log10_prefactor_per_second_at_250_C": 16.6, "log10_rate_constant_per_second": {"r²SCAN+rVV10": [7.3, 9.1, 10.3], "rev-vdW-DF2": [8.1, 9.7, 10.8], "optB88-vdW": [7.1, 8.9, 10.1], "HSE06-D3(BJ)": [7.4, 9.1, 10.3], "ωB97M-V": [7.8, 9.5, 10.6], "spread": [1.0, 0.8, 0.7]}}}, "fastest_reaction_by_r²SCAN+rVV10_at_250_C": {"equation": "EtOH → OEt* + H*, by O–H scission, opening one of the face's Si–N bonds", "doubts": ["Some of these results are doubtful; see the notes after them."], "sort": "scission of its O–H bond", "lengths_at_its_top_Å": {"O–H, parting": 1.87, "N–Si, parting": 1.9, "H–N, forming": 1.02, "O–Si, forming": 2.41}, "bader_charge_of_the_gas's_atoms_at_its_end_e": -0.49, "barrier_eV": {"r²SCAN+rVV10": 1.29, "rev-vdW-DF2": 1.23, "optB88-vdW": 1.26, "HSE06-D3(BJ)": 1.37, "ωB97M-V": 1.35, "spread": "0.14 eV (11%)"}, "top_eV": {"r²SCAN+rVV10": 0.41, "rev-vdW-DF2": 0.42, "optB88-vdW": 0.36, "HSE06-D3(BJ)": 0.49, "ωB97M-V": 0.51, "spread": "0.15 eV (37%)"}, "vibrations": "calculated", "log10_prefactor_per_second_at_250_C": 11.8, "notes_on_the_results": {"doubts": ["Its reaction energy is that of a lower form of the product, to which no way was calculated."]}}, "log10_rate_of_the_fastest_reaction_per_site_per_second": {"r²SCAN+rVV10": [-4.8, -3.8, -3.2], "rev-vdW-DF2": [-4.9, -3.9, -3.7], "optB88-vdW": [-4.2, -3.3, -2.9], "HSE06-D3(BJ)": [-5.8, -4.6, -3.9], "ωB97M-V": [-6.0, -4.8, -3.9], "spread": [1.8, 1.5, 1.0]}, "other_reactions": [{"equation": "NH₂* + EtOH → OEt* + NH₃", "r²SCAN+rVV10": {"reaction_energy_with_the_by_product_in_the_gas_eV": -0.73}}]}}, "inhibitor_layers": {"W(110)": {"form": "a layer of C₂H₅O from EtOH, held by O–W bonds (EtOH → C₂H₅O* + ½ H₂)", "molecules_in_the_cell": 10, "molecules_per_nm2": 6.7, "height_Å": 4.8, "bonds_to_the_face": {"O–W": {"for_each_molecule": 2.0, "mean_Å": 2.15}}, "share_of_the_face_hidden_from_above": 0.98, "widest_opening_from_above_Å": 0.6, "widest_opening_with_one_missing_Å": 1.3, "energy_of_adding_the_first_eV": {"r²SCAN+rVV10": -1.84, "rev-vdW-DF2": -1.68, "optB88-vdW": -1.75, "spread": "0.16 eV (9%)"}, "loss_by_heat": {"equation": "C₂H₅O* → C₂H₅* + O*", "doubts": ["Some of these results are doubtful; see the notes after them."], "top_eV": {"r²SCAN+rVV10": 0.79, "rev-vdW-DF2": 0.81, "optB88-vdW": 0.82, "spread": "0.03 eV (4%)"}, "reaction_energy_eV": {"r²SCAN+rVV10": -1.39, "rev-vdW-DF2": -1.13, "optB88-vdW": -1.13, "spread": "0.26 eV (19%)"}, "vibrations": "calculated and estimated", "log10_rate_of_crossing_its_top_per_molecule_per_second": {"r²SCAN+rVV10": [4.7, 6.3, 7.5], "rev-vdW-DF2": [4.4, 6.1, 7.3], "optB88-vdW": [4.2, 6.0, 7.2], "spread": [0.5, 0.3, 0.3]}, "notes_on_the_results": {"doubts": ["In C₂H₅O* → C₂H₅* + O* nothing was followed to the gas. Its products lie where the path ended, which may be far above their lowest places. So the molecule may decompose nearly as fast as it crosses that top.", "A path with a saddle 0.19 eV lower was passed over, for its poorer product or its other stages.", "The layer is crowded, in that its weakest molecule gains 1.1 eV less than a lone one in r²SCAN+rVV10. Any one molecule's loss can relieve that, so a fast loss may only thin the layer."]}}, "loss_by_H₂": {"equation": "C₂H₅O* + H₂ → EtOH + H*", "doubts": ["Some of these results are doubtful; see the notes after them."], "top_eV": {"r²SCAN+rVV10": 0.42, "rev-vdW-DF2": 0.43, "optB88-vdW": 0.49, "spread": "0.07 eV (17%)"}, "reaction_energy_with_the_by_product_in_the_gas_eV": {"r²SCAN+rVV10": 0.49, "rev-vdW-DF2": 0.5, "optB88-vdW": 0.67, "spread": "0.18 eV (37%)"}, "the_same_with_the_product_settled_to_a_lower_form_which_the_rates_do_not_use_eV": {"r²SCAN+rVV10": 0.35, "rev-vdW-DF2": 0.37, "optB88-vdW": 0.55, "spread": "0.20 eV (57%)"}, "vibrations": "calculated", "log10_rate_per_molecule_per_second": {"r²SCAN+rVV10": [-7.4, -3.5, -0.8], "rev-vdW-DF2": [-5.8, -2.1, 0.2], "optB88-vdW": [-6.4, -2.6, -0.3], "spread": [1.6, 1.4, 1.0]}, "notes_on_the_results": {"doubts": ["Its path passes through a minimum at -1.42 eV in r²SCAN+rVV10, and its rate includes the wait there, with another state's vibrations standing in for that minimum's.", "Its saddle is very loose, or another motion's.", "This is of H₂'s binding. No bound state of the whole molecule was found.", "The layer is crowded, in that its weakest molecule gains 1.1 eV less than a lone one in r²SCAN+rVV10. Any one molecule's loss can relieve that, so a fast loss may only thin the layer."]}}}, "Si₃N₄": {"form": "a layer of C₂H₅O and H from EtOH, held by O–Si bonds, in which each molecule has opened one of the face's own bonds (EtOH → C₂H₅O* + H*)", "doubts": ["Some of these results are doubtful; see the notes after them."], "molecules_in_the_cell": 2, "molecules_per_nm2": 1.7, "height_Å": 3.8, "bonds_to_the_face": {"O–Si": {"for_each_molecule": 1.0, "mean_Å": 1.65}}, "share_of_the_face_hidden_from_above": 0.34, "widest_opening_from_above_Å": 6.7, "widest_opening_with_one_missing_Å": 8.9, "face's_protons_left_in_the_cell": {"N–H": 17}, "energy_of_adding_the_first_eV": {"r²SCAN+rVV10": -1.98, "rev-vdW-DF2": -1.71, "optB88-vdW": -1.88, "HSE06-D3(BJ)": -1.9, "ωB97M-V": -1.98, "spread": "0.27 eV (14%)"}, "notes_on_the_results": {"doubts": ["By r²SCAN+rVV10 this form wouldn't be taken up in 100 s at 100 Pa and then stay for a second, between 100 and 300 °C, so the layer may not form.", "The layer that we call full hides 34% of the face, not counting the face's own groups, and has an opening 6.7 Å wide. One more molecule can be added, and only our criterion on its energy stops the layer there.", "Its first molecule's energy is -1.98 eV in r²SCAN+rVV10, where the separate calculation of its reactions on the clean face gave -1.26, at another site or in another pose or cell."]}}}, "precursor_on_a_full_layer": {"W(110)": {"note": "These take the layer as given, though r²SCAN+rVV10 doesn't show it to stay at 150 or 250 or 350 °C.", "cell": "1.48 nm², with 164 atoms in the slab and its layer, 2×2 k-points and a cutoff of 540 eV", "whole_molecule": {"held_by": "no bond or hydrogen bond, going by distances", "shortest_distances_Å": {"its H to an inhibitor's H": 2.18}, "height_of_its_Mo_above_the_undisturbed_layer's_highest_heavy_atom_Å": 3.1, "bader_charge_of_the_bound_molecule_e": -0.13, "binding_energy_eV": {"r²SCAN+rVV10": -0.63, "rev-vdW-DF2": -0.52, "optB88-vdW": -0.74, "spread": "0.22 eV (35%)"}, "vibrations": "estimated", "desorption": {"log10_prefactor_per_second_at_250_C": 17.9, "log10_rate_constant_per_second": {"r²SCAN+rVV10": [11.8, 13.0, "at once"], "rev-vdW-DF2": ["at once", "at once", "at once"], "optB88-vdW": [10.4, 11.9, 12.8]}}}, "fastest_reaction_by_r²SCAN+rVV10_at_250_C": {"equation": "Mo(cht)(CO)₃ → C₁₀H₇MoO₃* + H*, by C–H scission", "doubts": ["Some of these results are doubtful; see the notes after them."], "sort": "scission of one of its C–H bonds", "lengths_at_its_top_Å": {"C–H, parting": 1.65}, "barrier_eV": {"r²SCAN+rVV10": 3.17, "rev-vdW-DF2": 3.32, "optB88-vdW": 3.31, "spread": "0.15 eV (5%)"}, "reaction_energy_eV": {"r²SCAN+rVV10": 0.45, "rev-vdW-DF2": 0.56, "optB88-vdW": 0.25, "spread": "0.31 eV (69%)"}, "vibrations": "estimated", "log10_prefactor_per_second_at_250_C": 11.4, "notes_on_the_results": {"doubts": ["Its saddle wasn't followed down to the reactants and the products.", "Its product has a MoC₁₀H₇O₃ with no bond to the face or the layer. Whether that would stay wasn't calculated.", "The search moved inhibitors by up to 2.5 Å across the face, and the energies include that. No barrier to those moves was calculated, so the layer may block more than this shows."]}}, "log10_rate_of_the_fastest_reaction_per_site_per_second": {"r²SCAN+rVV10": [-30.9, -25.6, -21.9], "rev-vdW-DF2": [-34.1, -28.1, -24.0], "optB88-vdW": [-31.3, -25.8, -22.1], "spread": [3.2, 2.5, 2.1]}}, "Si₃N₄": "It wasn't calculated, since this layer isn't shown to stay at any of these temperatures, by any of the methods."}, "precursor_on_a_layer_with_one_molecule_missing": {"W(110)": {"note": "These take the layer as given, though r²SCAN+rVV10 doesn't show it to stay at 150 or 250 or 350 °C.", "cell": "1.48 nm², with 156 atoms in the slab and its layer, 2×2 k-points and a cutoff of 540 eV", "doubts": ["Some of these results are doubtful; see the notes after them."], "whole_molecule": {"held_by": "no bond or hydrogen bond, going by distances", "shortest_distances_Å": {"its O to an inhibitor's H": 2.53}, "height_of_its_Mo_above_the_undisturbed_layer's_highest_heavy_atom_Å": 3.2, "bader_charge_of_the_bound_molecule_e": -0.3, "binding_energy_eV": {"r²SCAN+rVV10": -0.53, "rev-vdW-DF2": -0.33, "optB88-vdW": -0.52, "spread": "0.20 eV (38%)"}, "vibrations": "estimated", "desorption": {"log10_rate_constant_per_second": {"r²SCAN+rVV10": [12.9, "at once", "at once"], "rev-vdW-DF2": ["at once", "at once", "at once"], "optB88-vdW": ["at once", "at once", "at once"]}}}, "fastest_reaction_by_r²SCAN+rVV10_at_250_C": {"equation": "Mo(cht)(CO)₃ → C₁₀H₇MoO₃* + H*, by C–H scission", "doubts": ["Some of these results are doubtful; see the notes after them."], "sort": "scission of one of its C–H bonds", "lengths_at_its_top_Å": {"C–H, parting": 1.54}, "barrier_eV": {"r²SCAN+rVV10": 1.45, "rev-vdW-DF2": 1.72, "optB88-vdW": 1.73, "spread": "0.28 eV (19%)"}, "reaction_energy_eV": {"r²SCAN+rVV10": 0.63, "rev-vdW-DF2": 1.25, "optB88-vdW": 1.08, "spread": "0.62 eV (98%)"}, "vibrations": "estimated", "log10_prefactor_per_second_at_250_C": 11.1, "notes_on_the_results": {"doubts": ["By r²SCAN+rVV10 at 250 °C its H could return within a second, so its rate holds only if that H is carried off.", "Its saddle wasn't followed down to the reactants and the products.", "The search met a form of the layer that lies 0.21 eV below the one that it was given, and its energies count from that.", "The search moved inhibitors by up to 2.0 Å across the face, and the energies include that. No barrier to those moves was calculated, so the layer may block more than this shows."]}}, "log10_rate_of_the_fastest_reaction_per_site_per_second": {"r²SCAN+rVV10": [-11.8, -10.2, -9.0], "rev-vdW-DF2": [-17.4, -14.7, -12.8], "optB88-vdW": [-15.4, -13.1, -11.4], "spread": [5.6, 4.5, 3.8]}, "notes_on_the_results": {"doubts": ["The whole precursor also has a lower state between the inhibitors. In r²SCAN+rVV10 it lies at -0.94 eV from the gas, and a held structure on that way in at +1.12. The rates don't wait in it, and so may be too high where it's cool.", "The search met a form of the layer that lies 0.21 eV below the one that it was given, and its energies count from that."]}}, "Si₃N₄": "It wasn't calculated, since this layer isn't shown to stay at any of these temperatures, by any of the methods."}, "comparison": {"about": "These are calculated steps on ideal slabs, and no forecast of whether or where a film grows, even where the methods agree. A rule that we built on such steps called 22 of 50 published cases of selective deposition rightly (44%), where always saying “no selectivity” gets 25. What follows comes from the same states as the rates above. The precursor's uptake is how often an empty site gains it for at least a second. Where the bound molecule stays that long, every collision is assumed to count, less any that a calculated saddle before that state turns back. Otherwise it's the collisions times the chance of its likeliest reaction that leaves its central atom there. It has a range where a product can fall back or carry that atom off, or where the whole molecule, if it ignored its neighbours, would fill most sites but leaves within a second, as the further step that uses that state up takes a second or no time. Where r²SCAN+rVV10 has a by-product leave within that second, its calculated exit is the further step, and gives no range. By our own criterion the inhibitor stays where a lone molecule takes the layer's form within 100 s at 100 Pa, and then can't return to the gas within a second. A form that loses an H to a metal, or an acidic one to a bare metallic nitride's N or a metal's adsorbed O (whose hop to the metal is assumed), stays instead unless it's over 0.2 eV uphill in free energy, with that H adsorbed or gone as H₂ at 0.1 Pa, and always where we lack the H's energy. The layer is then taken to be complete, unless heat removes one of its molecules, or takes one over the top of a scission on a metal (other than a β hydrogen's), within a second, which may only thin it, and the precursor then has no rate. Nor has it where a form that wouldn't last crosses such a top, or loses one of two fragments other than H, sooner than it returns to the gas. Otherwise, where no form stays the surface is taken to be clean, though a few molecules may still break there, and where only another form does, whose layer wasn't calculated, the precursor has no rate. A layer is full by our own cut-off on what a further molecule gains, and a missing molecule's site is as it was before the inhibitor came. Further bonds, cross-links and reactions of a molecule's leftover ligands are left out, and only a few sorts of loss were searched. A form that has given off a by-product is assumed not to return, though on a hydroxylated oxide it might, by taking a neighbouring OH's proton.", "the_inhibitor's_fate": {"W(110)": {"r²SCAN+rVV10": ["thins or decomposes", "thins or decomposes", "thins or decomposes"], "rev-vdW-DF2": ["thins or decomposes", "thins or decomposes", "thins or decomposes"], "optB88-vdW": ["thins or decomposes", "thins or decomposes", "thins or decomposes"]}, "Si₃N₄": {"r²SCAN+rVV10": ["doesn't stay by the paths that were found", "doesn't stay by the paths that were found", "doesn't stay by the paths that were found"], "rev-vdW-DF2": ["doesn't stay by the paths that were found", "doesn't stay by the paths that were found", "doesn't stay by the paths that were found"], "optB88-vdW": ["doesn't stay by the paths that were found", "doesn't stay by the paths that were found", "doesn't stay by the paths that were found"], "HSE06-D3(BJ)": ["doesn't stay by the paths that were found", "doesn't stay by the paths that were found", "doesn't stay by the paths that were found"], "ωB97M-V": ["doesn't stay by the paths that were found", "doesn't stay by the paths that were found", "doesn't stay by the paths that were found"]}}, "log10_of_the_precursor's_uptake_on_W(110)_over_that_on_Si₃N₄": {"without the inhibitor": {"r²SCAN+rVV10": ["6.9 to 13.5", "6.8 to 12.0", "6.7 to 11.0"], "rev-vdW-DF2": ["7.5 to 15.4", "7.3 to 13.5", "7.2 to 12.2"], "optB88-vdW": ["4.8 to 12.3", "5.1 to 11.0", "5.3 to 10.1"], "spread": [3.1, 2.5, 2.1]}}, "at_250_C": {"the inhibitor": "By r²SCAN+rVV10, on W(110) the inhibitor thins or decomposes, and on Si₃N₄ it doesn't stay by the paths that were found. On W(110) heat breaks up a better-held molecule of the layer in very roughly 10^-6 s (C₂H₅O* → C₂H₅* + O*, -1.4 eV), though its fragments may rejoin. What that leaves can differ from the calculated gap. On Si₃N₄ the inhibitor would react in about 10^3.8 s, so a longer dose or a slightly lower barrier would leave some of it. ", "without the inhibitor": "By r²SCAN+rVV10, on W(110) the precursor binds by 6.6 eV and stays, and is assumed to be taken up at every collision, which is an upper limit, as any barrier on its way in is left out. On W(110) its bound state already has a bond far longer than in the gas, and so is partly reacted. On Si₃N₄ the precursor is taken up by reacting (Mo(cht)(CO)₃ → Mo(cht)(CO)₂* + CO), at about 10^-8 s⁻¹, or at very roughly 10^-3 s⁻¹ if the product of another path (N–H* + Mo(cht)(CO)₃ → N–Mo(CO)₃(cht·H)*), which can fall back, is used up at once. Its calculated uptake is at least tenfold faster on W(110) by all 3 methods."}}, "run_times": {"about": "Measured hours of all the calculations that this pair draws on, most of which other records share. A card is a GPU.", "programs": ["dft", "dft", "PET-MAD-S 1.6.0", "simple-dftd3 1.7"], "r²SCAN+rVV10": {"core_hours": 2136.51, "card_hours": 0.76}, "rev-vdW-DF2": {"core_hours": 236.46}, "optB88-vdW": {"core_hours": 233.29}, "HSE06-D3(BJ)": {"core_hours": 3.63, "card_hours": 0.11}, "ωB97M-V": {"core_hours": 15.18, "card_hours": 0.21}, "searches, and other runs": {"core_hours": 848.97, "card_hours": 0.3}}}